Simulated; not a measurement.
{"formula": "FeIr", "space_group": "Cm", "property": "altermagnetism and spin splitting", "method": {"name": "r²SCAN", "program": "dft", "known_error": "Its classing of a given order agreed with a second analysis for all 137 antiferromagnets in our tests, so it is as sure as the calculated order and structure."}, "notes": ["The values leave out spin–orbit coupling.", "The remaining notes are on the crystal's structure and ground state.", "r²SCAN puts the magnetic metals Cr, Fe and Co too low in energy beside many of their compounds, so one that has been made can seem unstable, most of all where that element is among its competing phases.", "r²SCAN can give a metal moments that are too large, or that the real one lacks, and can choose the wrong order."], "caution": "The crystal's structure or ground state is in some doubt; see the notes after the results.", "values": {"is_altermagnet": false, "largest_spin_moment_within_a_sphere_μB": 3.1}, "structure": {"cell": {"a": 9.568, "b": 2.726, "c": 6.351, "beta": 105.94}, "sites": [["Fe", "2a", 0, 0, 0], ["Fe", "2a", 0.0582, 0, 0.6117], ["Fe", "2a", 0.378, 0, 0.2781], ["Ir", "2a", 0.3398, 0, 0.6686], ["Ir", "2a", 0.6525, 0, 0.3316], ["Ir", "2a", 0.7187, 0, 0.9423]], "relaxed_in": "r²SCAN", "starting_structure": "a calculated one from the Alexandria database"}, "ground_state": {"method": "r²SCAN", "program": "dft", "energy_above_hull_meV_per_atom": 109, "magnetic_order": "antiferromagnetic"}, "notes_on_the_results": {"notes": ["In the calculated order, spins are opposed in all of the Fe1–Fe2 pairs at 2.67 Å and in all of the Fe2–Fe3 pairs at 2.70 Å. An element's sites are numbered as they come in the structure. The real crystal's pattern can be another.", "It isn't an altermagnet, since a translation takes one spin's atoms to the other's, which makes the two spins' bands the same at every k-point. None of the orders that were searched is one.", "The remaining notes are on the crystal's structure and ground state.", "The crystal lies 109 meV per atom above another structure of this formula, one built by analogy with a form of FeRh, in space group Pm-3m.", "Against the structure on which the magnetic orders were first compared, the lowest one's relaxation strains the crystal by up to 2.7% and shifts atoms by up to 0.11 Å."]}}